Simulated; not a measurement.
{"formula": "La4N2Te2Se", "space_group": "C2/m", "property": "Seebeck coefficient against doping and temperature", "of": {"carriers": "electrons"}, "method": {"name": "Boltzmann equation at a constant relaxation time, on r²SCAN's bands with spin–orbit coupling and without rVV10", "program": "The DFT code and BoltzTraP2 26.3.1", "known_error": "In our tests on 18 doped crystals with gaps under 1 eV in r²SCAN, it missed 76 measured coefficients by 24 μV/K in the median, and nine in ten by under 100."}, "notes": ["BoltzTraP2 interpolated the bands from 297 k-points that symmetry leaves distinct, and misses further points near the edges by about 1 meV.", "Each mass is that of one parabolic band with as many electrons and the same conductivity or Seebeck coefficient. Those are of the electrons alone, and count the undoped crystal's own among them.", "While one sign of carrier conducts, the coefficient depends on how the relaxation time changes with energy, and not on its length. The second set of values has scattering in proportion to the density of states, which in doped crystals missed measurements by more, nearly always falling short, and sometimes had the wrong sign.", "The highest power factor is sought among the dopings of 10¹⁷ to 10²¹ per cm³ that give the coefficient the carriers' own sign, and leave the Fermi level within 0.5 eV of the gap.", "Doping only moves the Fermi level in the static crystal's bands, which is crude at 10²¹ per cm³. Phonon drag and polarons are left out, and whether the crystal can be so doped or so heated isn't calculated.", "The remaining notes are on the crystal's structure and ground state.", "Without spin–orbit coupling, a narrow gap in r²SCAN+rVV10 of a compound of Sb, Te, Hg or Tl can be too wide as well as too narrow."], "caution": "Some of these results are doubtful; see the notes after them.", "structure": {"cell": {"a": 16.084, "b": 4.196, "c": 7.754, "beta": 110.34}, "sites": [["La", "4i", 0.2117, 0, 0.155], ["La", "4i", 0.4591, 0, 0.2396], ["N", "4i", 0.3265, 0, 0.0234], ["Te", "4i", 0.1318, 0, 0.5354], ["Se", "2a", 0, 0, 0]], "relaxed_in": "r²SCAN+rVV10", "starting_structure": "a calculated one from the Alexandria database"}, "values": {"net_doping_per_cm3": [1e+18, 1e+19, 1e+20, 1e+21], "seebeck_coefficient_microvolt_per_K": {"300 K": [-573, -375, -184, -35], "600 K": [-643, -446, -249, -64], "900 K": [-351, -472, -281, -85]}, "seebeck_coefficient_with_scattering_by_density_of_states_microvolt_per_K": {"300 K": [-522, -327, -148, -54], "600 K": [-619, -424, -233, -87], "900 K": [-225, -467, -284, -111]}, "seebeck_coefficient_by_axis_microvolt_per_K": {"best conducting": {"300 K": [-580, -383, -191, -39], "600 K": [-652, -454, -257, -69], "900 K": [-571, -484, -288, -89]}, "second": {"300 K": [-541, -343, -146, 45], "600 K": [-586, -389, -189, 37], "900 K": [479, -390, -210, 22]}, "third": {"300 K": [-545, -349, -168, 42], "600 K": [-590, -407, -209, 27], "900 K": [67, -288, -223, 10]}}, "conductivity_over_relaxation_time_1e18_per_ohm_m_s": {"300 K": [0.033, 0.33, 3.2, 23], "600 K": [0.029, 0.29, 2.8, 22], "900 K": [0.045, 0.26, 2.5, 21]}, "conductivity_over_relaxation_time_by_axis_1e18_per_ohm_m_s": {"best conducting": {"300 K": [0.08, 0.8, 7.9, 66], "600 K": [0.074, 0.74, 7.3, 63], "900 K": [0.1, 0.7, 6.8, 61]}, "second": {"300 K": [0.015, 0.15, 1.3, 2.8], "600 K": [0.0092, 0.091, 0.82, 2.4], "900 K": [0.019, 0.063, 0.56, 2.0]}, "third": {"300 K": [0.0038, 0.037, 0.32, 1.1], "600 K": [0.0026, 0.025, 0.24, 0.91], "900 K": [0.015, 0.021, 0.17, 0.75]}}, "undoped_seebeck_coefficient_microvolt_per_K": {"600 K": 49, "900 K": -8}, "undoped_seebeck_coefficient_with_scattering_by_density_of_states_microvolt_per_K": {"600 K": 397, "900 K": 125}, "undoped_seebeck_coefficient_by_axis_microvolt_per_K": {"best conducting": {"600 K": -690, "900 K": -440}, "second": {"600 K": 837, "900 K": 604}, "third": {"600 K": 430, "900 K": 350}}, "undoped_conductivity_over_relaxation_time_1e18_per_ohm_m_s": {"600 K": 0.0012, "900 K": 0.037}, "undoped_conductivity_over_relaxation_time_by_axis_1e18_per_ohm_m_s": {"best conducting": {"600 K": 0.0016, "900 K": 0.061}, "second": {"600 K": 0.0012, "900 K": 0.033}, "third": {"600 K": 0.00065, "900 K": 0.017}}, "undoped_carriers_of_each_sign_per_cm3": {"600 K": 1.9e+16, "900 K": 7.2e+17}, "fermi_level_above_the_conduction_band_bottom_eV": {"300 K": [-0.11, -0.05, 0.02, 0.19], "600 K": [-0.27, -0.15, -0.02, 0.19], "900 K": [-0.42, -0.27, -0.08, 0.18]}, "conductivity_mass_in_electron_masses": {"300 K": [0.85, 0.86, 0.89, 1.2], "600 K": [0.99, 0.99, 1.0, 1.3], "900 K": [1.1, 1.1, 1.1, 1.3]}, "seebeck_mass_in_electron_masses": {"300 K": [1.9, 1.8, 1.8, 1.2], "600 K": [1.6, 1.6, 1.6, 1.1], "900 K": [1.4, 1.4, 1.4, 0.99]}, "highest_power_factor_over_relaxation_time_1e10_W_per_m_K2_s": {"300 K": 11, "600 K": 20, "900 K": 25}, "doping_at_that_power_factor_per_cm3": {"300 K": 1e+20, "600 K": 2e+20, "900 K": 3e+20}, "seebeck_coefficient_at_that_power_factor_microvolt_per_K": {"300 K": -160, "600 K": -175, "900 K": -182}, "gap_of_these_bands_eV": 0.9}, "ground_state": {"method": "r²SCAN+rVV10", "program": "dft", "energy_above_hull_meV_per_atom": 5, "magnetic_order": "none"}, "notes_on_the_results": {"notes": ["The undoped crystal's own electrons and holes change the coefficient by 10 μV/K or more up to 10¹⁸ per cm³ at 900 K, and the second set's often at heavier doping and lower temperature too. Those values hang on the gap, and on giving electrons and holes the same relaxation time. r²SCAN usually makes a gap too narrow. HSE06 gives these bands a gap of 1.21 eV.", "The bands have a gap of 0.90 eV, against a gap of 1.00 eV without spin–orbit coupling. r²SCAN puts empty f bands too low and filled ones too high, so these results would be unreliable if the narrow f bands of La lay near a band edge, which this calculation doesn't tell.", "Within 0.3 eV of their bottom, the conduction bands have minima at Γ (one valley).", "The undoped values hang on the gap, and the coefficient above all on the assumption that electrons and holes have the same relaxation time. At 900 K the two sets disagree even in its sign, so the bands alone don't settle it. At 600 K they hold only for a perfect crystal, since a real one's defects can outnumber so few carriers. At 300 K the gap is too wide for the sums to give them.", "The values without an axis are for grains of all orientations side by side. In so low a symmetry the axes are the conductivity's principal ones, which are found anew at each doping and temperature. It can conduct under 5% as well along the second and along the third as it does at best, so the coefficient there is of little use, and a few carriers of the other sign can set it."]}, "run_times": {"this_property": ["r²SCAN single point, 2 runs (9 atoms): 9 s (36 k-points) and 20 s (160 k-points) on 4 vCPUs (AMD EPYC).", "r²SCAN single point with band energies (9 atoms, 96 k-points, bands at 178 k-points): 14 s on 16 vCPUs (AMD EPYC).", "r²SCAN single point with band energies (9 atoms, 96 k-points, bands at 29 k-points): 19 s on 4 vCPUs (AMD EPYC).", "r²SCAN+SOC single point with band energies, 3 runs (9 atoms, 80 k-points): from 14 s (bands at 50 k-points) to 76 s (bands at 145 k-points) on 16 vCPUs, summing to 1.9 min.", "BoltzTraP2, band interpolation and Boltzmann transport (9 atoms, 7 bands, 297 irreducible k-points): 4 s on 4 vCPUs (AMD EPYC).", "BoltzTraP2, band interpolation and search for valleys (9 atoms, 7 bands, 297 irreducible k-points): 3 s on 4 vCPUs (AMD EPYC).", "Together these used 38 vCPU-minutes."]}}